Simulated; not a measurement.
{"material": "amorphous Si₀.₈P₀.₂O₂.₁ on GaN", "family": "amorphous insulators on GaN and silicon carbide", "design": {"channel": "GaN", "host": "Si", "guest": "P", "share": 0.2, "nitrogen": 0}, "what": "one cell of amorphous Si₀.₈P₀.₂O₂.₁", "formula": "O84P8Si32", "method": "Quenched from the melt with the learned potential PET-MAD, which also gave the vibrations, and relaxed with its cell in r²SCAN (our DFT code). The gap with vibrations is from one snapshot, so its difference from the gap at rest is noisy. A gap is at Γ. It passes over one filled level for every 20 anions, and up to as many empty ones that are spread over fewer than ten atoms. The optical permittivity is from r²SCAN in VASP.", "check_against_measurements": {"summary": "Barriers for holes were compared with 18 photoemission values from three groups, mostly of simple oxides on GaN. A change of insulator within one group's values was 0.63 eV off, against 1.03 eV for predicting no change, but among the metal oxides alone it was hardly better than predicting no change. Barriers for electrons failed the same check (1.6 eV off, no better than no change), and oxynitrides, the interface's own dipole and the other properties are unchecked.", "properties": {"barrier for holes": {"bar": "missed, with an error in a change of 0.63 eV, where 0.5 was allowed and predicting no change gives 1.03", "least_change_taken_as_resolved": "0.65 eV"}}, "failed": {"barrier for electrons": "an error in a change of 1.63 eV, against a bar of 0.50 and 1.60 for predicting no change"}}, "known_limit": "Against 12 measured cases on GaN and SiC, ten of this method's conduction edges were within about 0.8 eV, as often high as low. MgO's was about 3 eV too low, and that of an oxide of Al and Ti 1.5 eV too high. So a change in the barrier for electrons between insulators was no better than predicting none.", "caveats": ["By our own rule, a cell is partly crystallised if its cations' strongest Bragg peak is over half a perfect crystal's. Glassy ones have 0.15 to 0.4 of it, and some lie between.", "The hybrid's gaps of these glasses can miss those of real films by about 2 eV either way. Silica's is 9.9 eV against a measured 8.9 (Afanas'ev and Stesmans, 2000), and MgO's barriers on GaN are 2.3 eV for holes and 0.1 for electrons, against a measured 1.2 and 2.8 (Supardan and colleagues, 2019)."], "quench_ps": 13.8, "partly_crystallised": false, "density_g_cm3": 2.162, "optical_permittivity_zz": 2.091, "gap_ev": {"r2scan": 5.875, "hse06": 6.972, "dielectric_dependent_pbe0": 10.12, "dielectric_dependent_pbe0_with_vibrations": 9.643}, "cations": {"P": {"anions_around": 4.0, "median_bond_angstrom": 1.562}, "Si": {"anions_around": 4.031, "median_bond_angstrom": 1.617}}, "largest_force_left_ev_angstrom": 0.057, "structure_from_learned_potential": {"lattice_angstrom": [[12.439, 0.0, 0.0], [0.0, 12.439, 0.0], [0.0, 0.0, 12.439]], "sites_fractional": [["Si", 0.4996, 0.0578, 0.42], ["O", 0.7664, 0.2409, 0.3563], ["O", 0.3053, 0.5454, 0.7297], ["O", 0.9497, 0.0135, 0.0736], ["Si", 0.3403, 0.2596, 0.1485], ["P", 0.2952, 0.479, 0.8345], ["O", 0.2247, 0.9103, 0.7554], ["O", 0.1567, 0.2741, 0.9346], ["Si", 0.9026, 0.2706, 0.8736], ["Si", 0.3385, 0.9117, 0.3078], ["Si", 0.2102, 0.6536, 0.968], ["O", 0.3236, 0.9058, 0.9822], ["O", 0.0902, 0.6211, 0.3671], ["O", 0.6137, 0.5693, 0.4463], ["O", 0.7144, 0.0722, 0.243], ["Si", 0.5328, 0.8424, 0.5091], ["Si", 0.6153, 0.1428, 0.7494], ["O", 0.4038, 0.8334, 0.5337], ["Si", 0.1319, 0.0391, 0.358], ["Si", 0.3125, 0.7562, 0.4742], ["O", 0.5651, 0.9692, 0.4939], ["Si", 0.2551, 0.8547, 0.0787], ["O", 0.2568, 0.7251, 0.0654], ["O", 0.792, 0.3338, 0.8913], ["O", 0.0752, 0.0104, 0.2448], ["O", 0.1694, 0.447, 0.8358], ["O", 0.9317, 0.205, 0.9818], ["O", 0.1073, 0.5878, 0.014], ["O", 0.7531, 0.5944, 0.0902], ["O", 0.5972, 0.7864, 0.6065], ["O", 0.5786, 0.469, 0.6313], ["O", 0.447, 0.9821, 0.3273], ["O", 0.2286, 0.0868, 0.8736], ["Si", 0.5648, 0.3038, 0.1227], ["O", 0.7278, 0.9146, 0.9556], ["O", 0.8722, 0.8907, 0.4919], ["O", 0.8574, 0.7447, 0.9932], ["O", 0.3416, 0.7885, 0.3504], ["O", 0.8751, 0.0657, 0.3795], ["Si", 0.29, 0.0211, 0.7808], ["Si", 0.64, 0.2698, 0.357], ["O", 0.3689, 0.3892, 0.8485], ["O", 0.6565, 0.6239, 0.731], ["O", 0.5696, 0.1735, 0.1122], ["Si", 0.8616, 0.7627, 0.5103], ["Si", 0.7218, 0.9409, 0.8288], ["O", 0.598, 0.9688, 0.1064], ["P", 0.3383, 0.3779, 0.5156], ["P", 0.6448, 0.649, 0.1363], ["Si", 0.2541, 0.7833, 0.7744], ["O", 0.1279, 0.5973, 0.5693], ["O", 0.8904, 0.175, 0.1933], ["O", 0.4109, 0.9864, 0.8201], ["O", 0.3148, 0.9019, 0.1822], ["O", 0.2607, 0.4542, 0.5654], ["P", 0.6722, 0.4993, 0.7139], ["O", 0.3344, 0.6329, 0.5114], ["O", 0.5107, 0.1543, 0.6745], ["Si", 0.663, 0.343, 0.8948], ["P", 0.1197, 0.3293, 0.8274], ["O", 0.2883, 0.3252, 0.4158], ["O", 0.2975, 0.5636, 0.9288], ["O", 0.5744, 0.7739, 0.4044], ["O", 0.6245, 0.0265, 0.8083], ["P", 0.0122, 0.5297, 0.0685], ["Si", 0.8832, 0.1262, 0.0715], ["O", 0.6242, 0.3558, 0.0188], ["Si", 0.8154, 0.1387, 0.2937], ["Si", 0.0727, 0.0042, 0.1149], ["O", 0.2338, 0.3165, 0.2059], ["O", 0.4399, 0.3385, 0.126], ["O", 0.6973, 0.8242, 0.7803], ["O", 0.8065, 0.7363, 0.6249], ["O", 0.7221, 0.1504, 0.6742], ["O", 0.1785, 0.7707, 0.4777], ["O", 0.3189, 0.1935, 0.0397], ["O", 0.0548, 0.0074, 0.4576], ["Si", 0.6282, 0.8725, 0.0262], ["Si", 0.416, 0.8792, 0.895], ["O", 0.9048, 0.0739, 0.5925], ["O", 0.7803, 0.7088, 0.4229], ["O", 0.57, 0.161, 0.3811], ["O", 0.6555, 0.7688, 0.1009], ["O", 0.1353, 0.1063, 0.0648], ["Si", 0.2534, 0.246, 0.3165], ["O", 0.1442, 0.2727, 0.7282], ["Si", 0.2557, 0.5915, 0.612], ["P", 0.8623, 0.6408, 0.045], ["O", 0.7782, 0.4654, 0.6773], ["Si", 0.9268, 0.0083, 0.4827], ["O", 0.9138, 0.541, 0.9806], ["Si", 0.3976, 0.1595, 0.6131], ["O", 0.6315, 0.4507, 0.8234], ["O", 0.2423, 0.9736, 0.3696], ["O", 0.6116, 0.2377, 0.8386], ["O", 0.3573, 0.1852, 0.2598], ["Si", 0.6911, 0.7417, 0.6834], ["O", 0.6137, 0.3281, 0.2421], ["O", 0.9512, 0.6228, 0.1387], ["Si", 0.2104, 0.1622, 0.9758], ["O", 0.3765, 0.7783, 0.8233], ["O", 0.7567, 0.1088, 0.0431], ["O", 0.8279, 0.9937, 0.7751], ["O", 0.1309, 0.8945, 0.0763], ["Si", 0.8411, 0.1021, 0.7013], ["O", 0.1608, 0.1677, 0.3602], ["O", 0.405, 0.1096, 0.4939], ["O", 0.9839, 0.7192, 0.5113], ["P", 0.095, 0.6719, 0.4726], ["O", 0.3047, 0.0978, 0.6771], ["O", 0.5282, 0.8473, 0.9488], ["Si", 0.6592, 0.6767, 0.3866], ["O", 0.2488, 0.7187, 0.6653], ["O", 0.6258, 0.3557, 0.4531], ["O", 0.5498, 0.5906, 0.1028], ["O", 0.4406, 0.4378, 0.4777], ["Si", 0.6587, 0.0808, 0.1256], ["O", 0.6687, 0.6508, 0.2589], ["O", 0.9989, 0.3569, 0.8512], ["Si", 0.5693, 0.4607, 0.5008], ["O", 0.177, 0.7286, 0.867], ["O", 0.0305, 0.4251, 0.1148], ["O", 0.9031, 0.1904, 0.772], ["O", 0.3698, 0.2886, 0.5956]]}, "structure_after_r2scan": {"lattice_angstrom": [[12.456, -0.195, 0.09], [-0.195, 12.234, 0.317], [0.09, 0.317, 12.563]], "sites_fractional": [["Si", 0.4987, 0.0668, 0.4124], ["O", 0.7707, 0.2462, 0.3466], ["O", 0.3177, 0.5304, 0.7283], ["O", 0.9452, 0.0052, 0.0816], ["Si", 0.3401, 0.2619, 0.1413], ["P", 0.295, 0.4788, 0.8418], ["O", 0.2202, 0.913, 0.7559], ["O", 0.1474, 0.2723, 0.9334], ["Si", 0.9021, 0.2623, 0.8635], ["Si", 0.3397, 0.9171, 0.3055], ["Si", 0.2095, 0.6523, 0.9747], ["O", 0.3099, 0.9127, 0.9843], ["O", 0.0972, 0.6395, 0.3785], ["O", 0.6147, 0.5805, 0.4387], ["O", 0.7161, 0.0688, 0.2506], ["Si", 0.5403, 0.856, 0.5143], ["Si", 0.6135, 0.1284, 0.738], ["O", 0.4105, 0.8442, 0.5382], ["Si", 0.1321, 0.0403, 0.3549], ["Si", 0.3196, 0.7654, 0.4826], ["O", 0.5697, 0.9852, 0.4889], ["Si", 0.2503, 0.8517, 0.0858], ["O", 0.2581, 0.7206, 0.0705], ["O", 0.7912, 0.3234, 0.8729], ["O", 0.0713, 0.0063, 0.2485], ["O", 0.1674, 0.4529, 0.8392], ["O", 0.9301, 0.1951, 0.9724], ["O", 0.1117, 0.5751, 0.0273], ["O", 0.7598, 0.5936, 0.1176], ["O", 0.6047, 0.8066, 0.6147], ["O", 0.5782, 0.453, 0.6131], ["O", 0.4489, 0.9899, 0.3224], ["O", 0.2231, 0.0926, 0.8693], ["Si", 0.5697, 0.2929, 0.1107], ["O", 0.7218, 0.9088, 0.9518], ["O", 0.8743, 0.8934, 0.4975], ["O", 0.8711, 0.7741, 0.1032], ["O", 0.3464, 0.7937, 0.3579], ["O", 0.8818, 0.0737, 0.3796], ["Si", 0.2835, 0.0282, 0.779], ["Si", 0.6465, 0.2787, 0.339], ["O", 0.3609, 0.3867, 0.8721], ["O", 0.6385, 0.6132, 0.7114], ["O", 0.569, 0.1586, 0.116], ["Si", 0.8666, 0.763, 0.518], ["Si", 0.7164, 0.9248, 0.8235], ["O", 0.6101, 0.9474, 0.1229], ["P", 0.3388, 0.3829, 0.5054], ["P", 0.6471, 0.6427, 0.1541], ["Si", 0.2491, 0.7851, 0.7828], ["O", 0.1323, 0.5954, 0.5776], ["O", 0.8917, 0.1757, 0.1861], ["O", 0.4033, 0.9994, 0.8217], ["O", 0.3161, 0.8994, 0.1829], ["O", 0.2643, 0.4552, 0.5596], ["P", 0.6662, 0.4901, 0.6957], ["O", 0.3421, 0.642, 0.526], ["O", 0.5125, 0.1494, 0.6618], ["Si", 0.6623, 0.325, 0.8785], ["P", 0.1199, 0.3318, 0.8245], ["O", 0.2853, 0.3304, 0.4094], ["O", 0.2971, 0.5712, 0.925], ["O", 0.5842, 0.789, 0.4148], ["O", 0.6181, 0.0038, 0.7896], ["P", 0.999, 0.5271, 0.0559], ["Si", 0.8827, 0.1198, 0.0711], ["O", 0.6261, 0.3396, 0.0003], ["Si", 0.8185, 0.1416, 0.2912], ["Si", 0.0673, 0.9945, 0.1213], ["O", 0.2396, 0.3272, 0.197], ["O", 0.4478, 0.3328, 0.1152], ["O", 0.6979, 0.7992, 0.7928], ["O", 0.8053, 0.7321, 0.6301], ["O", 0.724, 0.1456, 0.6676], ["O", 0.1869, 0.7797, 0.495], ["O", 0.3127, 0.1957, 0.0373], ["O", 0.0586, 0.0076, 0.459], ["Si", 0.6223, 0.8662, 0.0276], ["Si", 0.4059, 0.8908, 0.9008], ["O", 0.9089, 0.078, 0.589], ["O", 0.7886, 0.7131, 0.4283], ["O", 0.5672, 0.1733, 0.3678], ["O", 0.6339, 0.7409, 0.0732], ["O", 0.1331, 0.0962, 0.0623], ["Si", 0.2532, 0.254, 0.3101], ["O", 0.1565, 0.2828, 0.7281], ["Si", 0.2596, 0.5899, 0.6209], ["P", 0.8715, 0.6566, 0.0953], ["O", 0.7759, 0.4712, 0.6617], ["Si", 0.931, 0.0131, 0.483], ["O", 0.9153, 0.6035, 0.9881], ["Si", 0.3992, 0.1599, 0.6033], ["O", 0.6257, 0.4313, 0.8032], ["O", 0.2435, 0.9781, 0.3632], ["O", 0.6109, 0.2145, 0.8321], ["O", 0.3524, 0.1879, 0.2565], ["Si", 0.6882, 0.7367, 0.6848], ["O", 0.6287, 0.3279, 0.2186], ["O", 0.9577, 0.5862, 0.1619], ["Si", 0.2065, 0.161, 0.9731], ["O", 0.37, 0.787, 0.8334], ["O", 0.7558, 0.1001, 0.048], ["O", 0.8228, 0.9807, 0.7658], ["O", 0.1248, 0.8825, 0.0922], ["Si", 0.841, 0.0964, 0.6955], ["O", 0.1566, 0.1726, 0.3508], ["O", 0.4031, 0.1117, 0.4866], ["O", 0.989, 0.7216, 0.5252], ["P", 0.1008, 0.6797, 0.4856], ["O", 0.3012, 0.1028, 0.6706], ["O", 0.5156, 0.8657, 0.9581], ["Si", 0.6665, 0.6946, 0.389], ["O", 0.2467, 0.7097, 0.685], ["O", 0.6282, 0.3682, 0.4264], ["O", 0.5622, 0.5589, 0.1586], ["O", 0.4405, 0.4463, 0.4598], ["Si", 0.6604, 0.0691, 0.1348], ["O", 0.6768, 0.6957, 0.2599], ["O", 0.9977, 0.3539, 0.835], ["Si", 0.5695, 0.4633, 0.4835], ["O", 0.1686, 0.7327, 0.879], ["O", 0.9845, 0.4096, 0.0557], ["O", 0.9045, 0.1803, 0.7675], ["O", 0.3772, 0.2914, 0.5833]]}, "run_times": ["r²SCAN and HSE06 on the channel's crystal in our DFT code (4 atoms): 11 s on 16 vCPUs (Intel Xeon).", "melt, quench and vibrations of the glass with PET-MAD, 6 runs (124 atoms): 1,257 to 6,115 s each on 4 vCPUs (AMD EPYC, Intel Xeon).", "r²SCAN relaxation of the glass in our DFT code, 6 runs (124 atoms): 129 to 330 s each on 16 vCPUs (AMD EPYC, Intel Xeon).", "levels of the glass in our DFT code, once with HSE06 and twice with dielectric-dependent PBE0, 6 runs (124 atoms): 301 to 378 s each on 16 vCPUs (AMD EPYC).", "melt and quench of the insulator on the channel with PET-MAD, 10 runs (301 atoms): 1,479 to 1,804 s each on 16 vCPUs (AMD EPYC).", "r²SCAN relaxation of the stack in our DFT code, 10 runs (391 atoms): 347 to 816 s each on 16 vCPUs (AMD EPYC, Intel Xeon)."]}